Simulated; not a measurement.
{"material": "amorphous LaAlO₃", "defect": "C in place of O", "method": "These results are calculated by density functional theory, in the hybrid HSE06 unless a key names another functional. The film is modelled by 6 periodic cells, with no surface, which were chosen from 8 for a low energy and a wide gap. First the learned potential PET-MAD-S 1.6 quenched them from the melt at about 60 K/ps, with springs to keep hot anions from pairing. r²SCAN then aged each by keeping whichever of over 100 local disturbances lowered it, and r²SCAN+rVV10 relaxed it to zero stress. Plain r²SCAN then relaxed its atoms once more. Each site is a random O atom of a cell. The film only relaxes about the defect, and isn't melted or annealed with it, so an impurity that was there during growth may be bonded otherwise. Our plane-wave PAW DFT code relaxed each charge at fixed volume and spin, first in r²SCAN (500 eV) from distorted starts and from the neighbouring charges' structures, and then in HSE06 (450 eV) from the best of those, at the k-point (¼, ¼, ¼), with Γ too for the band edges. Spin–orbit coupling and zero-point motion are left out. Charged cells have Kumagai and Oba's correction, and vertical levels that of Gake et al., both in our own code, with the film's dielectric constants from perturbation theory in r²SCAN, at Γ in one to three of its cells.", "known_error": "In our tests, mostly on vacancies, H and main-group guests in oxides and nitrides, a site's thermodynamic level in HSE06 moved by 0.05 eV in VASP at the same structures (root mean square), by 0.2 in a cell four times as large, and by 0.2 with 60% more starts, which moved a mean of six sites by 0.1. Most hardly moved, and a few by 1 eV or more. Those starts moved HSE06's vertical levels by 0.4 eV, and formation energies in both HSE06 and r²SCAN by 0.2, apart from two sites in Si₃N₄. Where we compared them, HSE06's gaps of such cells lay from about 1.5 eV under measured ones (SiO₂ and AlN) to about 1 over (Nb₂O₅), so whether a level near an edge is in a real film's gap isn't settled.", "check_against_measurements": "In HSE06, eleven vertical levels in amorphous oxides were 0.9 eV from measured absorption, photoemission and detrapping energies (root mean square), which misses our bar of 0.6, though an absorption also has the attraction that these leave out. The error in a change was 1.2 eV, against 2.1 for predicting none. HSE06's thermodynamic levels in two silicate glasses failed against redox potentials in melts: under 80% of pairs were in order, and changes were worse than predicting none. A melt compensates each charge and these cells don't, and the errors follow the defect's charge, by about 1 eV for each unit.", "definitions": "A level is the Fermi level at which two relaxed charges are equal in energy, whatever barrier lies between them. A vertical level keeps the atoms of its first charge, and has no attraction between electron and hole. Each method's edges are its own highest filled and lowest empty levels of the same cell with nothing added. They can be tail states, and they and the film's own traps can lie on the miscoordinated atoms that a fast quench leaves. U is the level at which a charge gains an electron less that at which it loses one. It is given only at sites where every carrier is on or beside the defect, so its mean needn't be the difference of the mean levels. A carrier counts as spread if under about half of it lies in a sphere of 15 atoms' volume. So small a cell can't hold a shallow, hydrogen-like state. A state with no unpaired electron is spin-restricted. Each method has its own state of each charge, which is the lowest that it found, except that one with a spread carrier has to be 0.7 eV lower to count, and one with a carrier trapped elsewhere 0.5 eV. Charges that weren't tried can be lower, as the film itself can trap further carriers. A bond is any contact within 0.45 Å of the covalent radii's sum that no third atom bridges at over 80°. Formation energies have the Fermi level at the method's own valence edge, and exchange atoms with graphite and O₂ molecules. They leave out what the glass itself gained, where undoing the defect shows a gain. An atom's spin or share is that in its Voronoi cell.", "charges_tried": ["+2", "+1", "0", "−1", "−2"], "site": "1 of 6", "place_angstrom": [5.31, 6.98, 1.72], "bonds_of_the_O_that_was_there_in_r2scan": "Al at 1.79, La at 2.35, La at 2.52, La at 2.66 Å", "the_host_cells_atoms_by_number_of_bonds_in_r2scan": {"Al": {"4": 18, "5": 3}, "La": {"6": 6, "7": 9, "8": 5, "9": 1}, "O": {"3": 19, "4": 42, "5": 2}}, "structure_before_relaxing_made_from_the_r2scan_host": {"lattice_angstrom": [[11.308, -0.097, 0.206], [-0.097, 11.416, 0.007], [0.204, 0.007, 11.607]], "positions_angstrom": {"Al1": [1.47, 2.74, 6.25], "Al2": [2.61, 8.55, 4.9], "Al3": [5.11, 5.37, 9.05], "Al4": [10.72, 0.56, 5.37], "Al5": [3.9, 3.0, 1.41], "Al6": [9.84, 9.94, 7.42], "Al7": [2.59, 4.5, 3.79], "Al8": [10.85, 7.65, 5.43], "Al9": [9.4, 4.23, 0.49], "Al10": [3.88, 0.74, 11.05], "Al11": [4.68, 2.21, 4.29], "Al12": [1.26, 10.45, 0.66], "Al13": [3.54, 9.13, 10.35], "Al14": [1.08, 6.88, 10.67], "Al15": [7.06, 7.38, 7.76], "Al16": [10.46, 9.15, 10.4], "Al17": [0.74, 9.8, 3.15], "Al18": [0.61, 4.41, 1.35], "Al19": [4.67, 7.02, 3.39], "Al20": [3.34, 0.16, 5.91], "Al21": [7.64, 9.97, 2.11], "La22": [6.93, 4.98, 2.39], "La23": [7.05, 3.17, 10.75], "La24": [7.0, 4.27, 6.32], "La25": [4.63, 10.68, 2.52], "La26": [1.61, 1.46, 2.86], "La27": [2.09, 5.69, 7.29], "La28": [3.55, 5.96, 0.56], "La29": [10.14, 7.19, 1.77], "La30": [7.06, 10.79, 10.01], "La31": [7.03, 7.64, 11.42], "La32": [4.37, 8.85, 7.37], "La33": [9.77, 5.81, 8.59], "La34": [1.37, 3.31, 9.9], "La35": [1.24, 11.2, 8.58], "La36": [10.24, 0.76, 11.65], "La37": [6.98, 11.3, 6.13], "La38": [7.73, 7.98, 4.71], "La39": [4.73, 2.14, 8.08], "La40": [10.33, 4.53, 4.85], "La41": [9.42, 1.89, 8.11], "La42": [8.16, 1.67, 3.16], "O43": [8.83, -0.09, 1.9], "O44": [5.46, 1.11, 10.31], "O45": [1.05, 4.07, 3.05], "O46": [3.28, 5.95, 3.18], "O47": [8.37, 1.33, 10.23], "O48": [6.22, 4.05, 8.69], "O49": [2.42, 3.74, 0.78], "O50": [3.03, 7.37, 6.08], "O51": [0.83, 0.72, 0.96], "O52": [9.27, 3.98, 6.99], "O53": [4.03, 8.61, 3.82], "O54": [9.3, 4.18, 10.26], "O55": [8.14, 8.28, 2.21], "O56": [8.94, 9.78, 10.97], "O57": [5.25, 9.03, 9.96], "O58": [11.01, 3.25, 0.4], "O59": [10.76, 9.21, 8.68], "O60": [0.01, 11.2, 3.86], "O61": [0.2, 9.25, 1.59], "O62": [5.29, 3.91, 0.98], "O63": [2.28, 4.11, 5.46], "O64": [8.03, 6.43, 6.65], "O65": [5.95, 1.5, 3.35], "O66": [5.06, 2.96, 5.77], "O67": [0.86, 5.82, 9.3], "O68": [6.89, 10.2, 3.76], "O69": [5.47, 5.98, 10.64], "O70": [3.55, 4.52, 8.88], "O71": [0.3, 2.2, 5.05], "O72": [9.04, 0.99, 5.26], "O73": [10.21, 4.85, 2.09], "O74": [9.87, 6.86, 4.19], "O75": [2.8, 9.53, 8.83], "O76": [7.05, 1.78, 7.45], "O77": [2.47, 1.4, 6.81], "O78": [3.68, 3.2, 3.19], "O79": [2.21, 10.49, 2.44], "O80": [11.23, 1.38, 9.61], "O81": [0.78, 3.56, 7.61], "O82": [0.45, 10.33, 10.75], "O83": [5.43, 6.63, 7.86], "O84": [3.59, 0.8, 4.32], "O85": [8.13, 3.95, 4.2], "O86": [8.21, 5.77, 0.66], "O87": [6.28, 10.05, 0.96], "O88": [6.06, 6.34, 4.24], "O89": [0.99, 5.96, 0.57], "O90": [4.71, 11.34, 6.86], "O91": [3.79, 1.29, 1.13], "O92": [8.23, 3.04, 1.16], "O93": [2.86, 1.42, 9.79], "O94": [11.26, 6.31, 6.47], "O95": [3.17, 10.48, 11.45], "O96": [10.81, 7.54, 10.97], "O97": [0.94, 8.45, 4.29], "O98": [9.76, 8.92, 5.99], "O99": [7.98, 7.35, 9.24], "O100": [2.65, 7.69, 10.85], "O101": [6.69, 8.86, 6.8], "O102": [10.95, -0.05, 6.99], "O103": [2.56, 10.01, 5.87], "O104": [8.41, 10.8, 7.94], "C105": [5.31, 6.98, 1.72]}}, "gap_in_hse06_ev": 5.22, "gap_in_r2scan_ev": 4.06, "levels": [{"charges": "+2/+1", "above_valence_edge_in_hse06_ev": 2.28, "below_conduction_edge_in_hse06_ev": 2.94, "above_valence_edge_in_r2scan_ev": 1.4}, {"charges": "+1/0", "above_valence_edge_in_hse06_ev": 3.15, "below_conduction_edge_in_hse06_ev": 2.07, "above_valence_edge_in_r2scan_ev": 2.37}, {"charges": "0/−1", "above_valence_edge_in_hse06_ev": 3.0, "below_conduction_edge_in_hse06_ev": 2.22, "above_valence_edge_in_r2scan_ev": 2.06}, {"charges": "−1/−2", "above_valence_edge_in_hse06_ev": 3.56, "below_conduction_edge_in_hse06_ev": 1.65, "above_valence_edge_in_r2scan_ev": 2.84}, {"charges": "+1/−1", "above_valence_edge_in_hse06_ev": 3.07, "below_conduction_edge_in_hse06_ev": 2.14, "above_valence_edge_in_r2scan_ev": 2.22}], "vertical_levels": [{"from_charge": "+2", "to_charge": "+1", "above_valence_edge_in_hse06_ev": 3.76, "below_conduction_edge_in_hse06_ev": 1.46}, {"from_charge": "+1", "to_charge": "+2", "above_valence_edge_in_hse06_ev": 1.16, "below_conduction_edge_in_hse06_ev": 4.06}, {"from_charge": "+1", "to_charge": "0", "above_valence_edge_in_hse06_ev": 4.37, "below_conduction_edge_in_hse06_ev": 0.85}, {"from_charge": "0", "to_charge": "+1", "above_valence_edge_in_hse06_ev": 1.87, "below_conduction_edge_in_hse06_ev": 3.35}, {"from_charge": "−1", "to_charge": "0", "above_valence_edge_in_hse06_ev": 1.58, "below_conduction_edge_in_hse06_ev": 3.64}, {"from_charge": "−1", "to_charge": "−2", "above_valence_edge_in_hse06_ev": 4.57, "below_conduction_edge_in_hse06_ev": 0.65}, {"from_charge": "−2", "to_charge": "−1", "above_valence_edge_in_hse06_ev": 2.55, "below_conduction_edge_in_hse06_ev": 2.66}], "u_by_charge_in_hse06_ev": {"+1": 0.87, "0": -0.15, "−1": 0.57}, "states_in_hse06": [{"charge": "+2", "unpaired_electrons": 0, "carriers": "on or beside the defect", "lowest_of_the_charges_tried_at_fermi_levels": "below 2.28 eV", "formation_energy_in_r2scan_ev": 4.87, "correction_included_in_hse06_ev": 0.48, "bonds_of_the_added_C": "O at 1.30, Al at 2.09, La at 2.79 Å", "new_bonds_between_anions": ["O87–C105 at 1.30 Å"], "other_minima": [{"uncorrected_energy_over_this_in_hse06_ev": 0.53, "unpaired_electrons": 0}], "unpaired_electrons_tried_in_either_method": [0, 2], "starts": {"HSE06": 2, "r²SCAN": 18}, "largest_force_ev_per_angstrom": 0.03, "relaxed_positions_of_atoms_that_moved_over_0.15_angstrom": {"Al2": [2.41, 8.77, 5.2], "Al11": [4.61, 2.27, 4.44], "Al12": [1.13, 10.47, 0.58], "Al15": [6.98, 7.19, 7.58], "Al19": [4.44, 7.38, 3.45], "Al20": [3.27, 0.25, 6.04], "Al21": [7.56, 9.81, 2.16], "La24": [7.07, 3.97, 6.35], "La25": [4.49, 10.77, 2.83], "La31": [7.22, 7.45, 11.09], "La33": [9.9, 5.62, 8.51], "La36": [10.23, 0.96, 11.65], "La42": [8.06, 1.54, 3.08], "O43": [8.14, -0.13, 1.43], "O49": [2.56, 3.84, 0.8], "O50": [2.83, 7.56, 6.34], "O53": [3.92, 8.82, 4.28], "O55": [8.32, 8.28, 2.27], "O56": [8.71, 9.44, 10.81], "O57": [5.34, 9.08, 10.12], "O60": [-0.18, 11.25, 3.75], "O61": [0.36, 9.23, 1.62], "O62": [5.44, 3.89, 1.1], "O64": [7.74, 6.24, 6.34], "O65": [5.91, 1.41, 3.66], "O66": [4.96, 3.02, 5.92], "O75": [2.94, 9.73, 8.96], "O77": [2.46, 1.51, 6.96], "O79": [2.24, 10.59, 2.78], "O82": [0.25, 10.39, 10.77], "O84": [3.46, 0.92, 4.45], "O87": [5.92, 9.07, 1.37], "O88": [6.02, 6.68, 3.68], "O92": [8.39, 2.94, 1.14], "O95": [3.11, 10.48, 11.6], "O97": [0.86, 8.55, 4.39], "O99": [8.01, 7.03, 8.98], "O103": [2.31, 10.2, 6.17], "C105": [5.26, 7.98, 1.62]}}, {"charge": "+1", "unpaired_electrons": 1, "carriers": "on or beside the defect", "lowest_of_the_charges_tried_at_fermi_levels": "above 2.28 eV and below 3.07 eV", "formation_energy_in_r2scan_ev": 6.27, "correction_included_in_hse06_ev": 0.13, "bonds_of_the_added_C": "O at 1.41, Al at 2.07, La at 2.68, La at 2.73 Å", "new_bonds_between_anions": ["O87–C105 at 1.41 Å"], "atoms_with_most_spin": [{"atom": "C105", "spin": 0.7}, {"atom": "O87", "spin": 0.11, "from_the_added_atom_angstrom": 1.4, "bonds": "C at 1.41, Al at 1.88, La at 2.51, La at 2.63 Å"}], "other_minima": [{"uncorrected_energy_over_this_in_hse06_ev": 1.21, "unpaired_electrons": 3}], "unpaired_electrons_tried_in_either_method": [1, 3], "starts": {"HSE06": 2, "r²SCAN": 25}, "largest_force_ev_per_angstrom": 0.046, "relaxed_positions_of_atoms_that_moved_over_0.15_angstrom": {"Al2": [2.44, 8.71, 5.19], "Al15": [7.01, 7.21, 7.64], "Al19": [4.57, 7.37, 3.4], "Al21": [7.49, 9.74, 2.15], "La24": [7.05, 4.02, 6.32], "La25": [4.47, 10.64, 2.72], "La28": [3.58, 6.13, 0.57], "La30": [7.09, 10.82, 9.86], "La31": [7.18, 7.49, 11.17], "La33": [9.84, 5.65, 8.49], "La42": [8.05, 1.55, 3.04], "O43": [8.22, -0.19, 1.52], "O46": [3.37, 6.08, 3.14], "O49": [2.56, 3.87, 0.78], "O50": [2.84, 7.53, 6.36], "O53": [3.92, 8.79, 4.25], "O56": [8.75, 9.51, 10.83], "O62": [5.47, 3.87, 1.12], "O64": [7.87, 6.25, 6.47], "O65": [5.92, 1.33, 3.64], "O72": [8.99, 0.96, 5.11], "O75": [2.94, 9.74, 8.93], "O84": [3.45, 0.85, 4.39], "O87": [5.93, 9.21, 1.26], "O88": [6.02, 6.55, 3.95], "O92": [8.42, 2.9, 1.11], "O99": [8.02, 7.09, 9.06], "O103": [2.32, 10.17, 6.13], "C105": [5.18, 8.05, 1.55]}}, {"charge": "0", "unpaired_electrons": 0, "carriers": "on or beside the defect", "formation_energy_in_r2scan_ev": 8.64, "bonds_of_the_added_C": "O at 1.53, Al at 2.10, La at 2.47, La at 2.66 Å", "new_bonds_between_anions": ["O87–C105 at 1.53 Å"], "other_minima": [{"uncorrected_energy_over_this_in_hse06_ev": 0.32, "unpaired_electrons": 2}], "unpaired_electrons_tried_in_either_method": [0, 2], "starts": {"HSE06": 2, "r²SCAN": 27}, "largest_force_ev_per_angstrom": 0.025, "relaxed_positions_of_atoms_that_moved_over_0.15_angstrom": {"Al2": [2.48, 8.68, 5.16], "Al13": [3.67, 9.16, 10.51], "Al15": [6.99, 7.24, 7.68], "Al19": [4.61, 7.35, 3.3], "Al21": [7.48, 9.73, 2.17], "La24": [7.05, 4.02, 6.33], "La25": [4.41, 10.55, 2.59], "La28": [3.59, 6.24, 0.61], "La30": [7.08, 10.81, 9.85], "La31": [7.1, 7.53, 11.23], "La33": [9.8, 5.67, 8.51], "La42": [8.06, 1.56, 3.06], "O43": [8.27, -0.2, 1.58], "O49": [2.51, 3.86, 0.78], "O50": [2.85, 7.52, 6.36], "O53": [3.93, 8.76, 4.17], "O55": [8.19, 8.15, 2.26], "O56": [8.79, 9.6, 10.85], "O62": [5.47, 3.85, 1.13], "O64": [7.86, 6.26, 6.53], "O65": [5.95, 1.34, 3.65], "O68": [6.88, 10.04, 3.82], "O69": [5.48, 5.82, 10.68], "O75": [2.98, 9.79, 9.01], "O87": [5.96, 9.29, 1.22], "O88": [6.03, 6.54, 3.97], "O92": [8.41, 2.89, 1.11], "O99": [8.0, 7.14, 9.09], "O100": [2.67, 7.7, 10.68], "O103": [2.36, 10.13, 6.12], "C105": [4.99, 8.12, 1.38]}}, {"charge": "−1", "unpaired_electrons": 1, "carriers": "on or beside the defect", "lowest_of_the_charges_tried_at_fermi_levels": "above 3.07 eV and below 3.56 eV", "formation_energy_in_r2scan_ev": 10.71, "correction_included_in_hse06_ev": 0.09, "bonds_of_the_added_C": "Al at 1.97, La at 2.36, La at 2.55, La at 2.76 Å", "atoms_with_most_spin": [{"atom": "C105", "spin": 0.76}], "other_minima": [{"uncorrected_energy_over_this_in_hse06_ev": 0.06, "unpaired_electrons": 1}], "unpaired_electrons_tried_in_either_method": [1], "starts": {"HSE06": 2, "r²SCAN": 23}, "largest_force_ev_per_angstrom": 0.035, "relaxed_positions_of_atoms_that_moved_over_0.15_angstrom": {"Al2": [2.5, 8.64, 5.14], "Al19": [4.55, 7.07, 3.46], "La22": [6.81, 4.82, 2.47], "La25": [4.56, 10.18, 2.36], "O50": [2.81, 7.52, 6.4], "O53": [3.98, 8.59, 4.2], "O65": [6.14, 2.4, 3.36], "O66": [4.92, 3.02, 5.85], "O68": [6.8, 10.36, 3.67], "O75": [2.89, 9.69, 8.9], "O84": [3.89, 0.75, 4.27], "O85": [8.29, 4.01, 4.23], "O87": [6.39, 10.17, 0.85], "O103": [2.48, 10.16, 5.98], "C105": [5.04, 7.56, 1.62]}}, {"charge": "−2", "unpaired_electrons": 0, "lowest_of_the_charges_tried_at_fermi_levels": "above 3.56 eV", "formation_energy_in_r2scan_ev": 13.54, "correction_included_in_hse06_ev": 0.39, "bonds_of_the_added_C": "Al at 1.93, La at 2.41, La at 2.47, La at 2.51, La at 3.21 Å", "unpaired_electrons_tried_in_either_method": [0], "starts": {"HSE06": 2, "r²SCAN": 9}, "largest_force_ev_per_angstrom": 0.033, "relaxed_positions_of_atoms_that_moved_over_0.15_angstrom": {"Al2": [2.48, 8.62, 5.17], "Al11": [4.69, 2.36, 4.31], "Al19": [4.55, 7.01, 3.5], "La22": [6.77, 4.87, 2.46], "La25": [4.62, 9.91, 2.31], "La26": [1.75, 1.32, 2.89], "La38": [7.63, 7.91, 4.6], "O46": [3.15, 5.95, 3.33], "O50": [2.74, 7.55, 6.48], "O53": [3.99, 8.52, 4.3], "O54": [9.18, 4.29, 10.33], "O55": [8.31, 8.47, 2.29], "O56": [9.1, 9.96, 10.92], "O63": [2.13, 4.15, 5.46], "O65": [6.16, 2.42, 3.44], "O66": [4.88, 3.06, 5.87], "O68": [6.83, 10.33, 3.68], "O75": [2.9, 9.7, 8.88], "O76": [7.06, 1.82, 7.28], "O84": [3.86, 0.8, 4.31], "O85": [8.3, 4.05, 4.23], "O86": [8.15, 5.81, 0.82], "O87": [6.47, 10.14, 0.83], "O88": [5.96, 6.21, 4.29], "O103": [2.46, 10.17, 5.97], "C105": [5.13, 7.52, 1.73]}}]}